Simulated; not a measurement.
{"formula": "Sc3AsTe3", "space_group": "P6_3/m", "property": "surface energy and work function", "of": {"face": "(1 0 -1 0)", "termination": "Te, with Sc at 1.84 Å beneath it as cut"}, "method": {"name": "r²SCAN+rVV10 on a slab", "program": "dft", "known_error": "In our r²SCAN tests, work functions were 0.2 eV too low on average and up to 0.7 (37 faces of 16 crystals), and five elements' mean surface energies within 21% of measurement; compounds' are untested."}, "notes": ["The surface stress is rough: in our test on one face of a metal, it went from 0.8 to 1.9 N/m with the mesh and the thickness.", "The cut isn't flat, but goes round some atoms.", "The cut breaks 9.1 Sc–Te (2.94 Å) bonds per nm², for the two new faces together.", "The slab is bare and stoichiometric. A learned potential (PET-OMat) chose its cut and starting positions, from which r²SCAN+rVV10 relaxed it. A reconstruction may have been missed, and no other thickness was tried.", "The values leave out spin–orbit coupling."], "caution": "The crystal's structure or ground state is in some doubt; see the notes after the results.", "structure": {"cell": {"a": 11.156, "c": 3.929}, "sites": [["Sc", "6h", 0.4946, 0.1482, 0.25], ["As", "2c", "1/3", "2/3", 0.25], ["Te", "6h", 0.3532, 0.311, 0.25]], "relaxed_in": "r²SCAN+rVV10", "starting_structure": "a calculated one from the Open Quantum Materials Database", "slab": {"atoms": 28, "thickness_A": 19.3, "surface_cell": {"a": 3.93, "b": 11.16, "gamma": 90.0}}}, "values": {"surface_energy_J_per_m2": 0.73, "work_function_eV": 5.85, "tensile_surface_stress_averaged_over_directions_N_per_m": 0.4, "outer_atoms_move_out_from_slab_middle_A": {"Te": 0.15}}, "ground_state": {"method": "r²SCAN+rVV10", "program": "dft", "energy_above_hull_meV_per_atom": 80, "magnetic_order": "none"}, "notes_on_the_results": {"notes": ["The remaining notes are on the crystal's structure and ground state.", "The ground state's bands, in r²SCAN+rVV10, touch or overlap only slightly, and that functional can close a real gap."]}, "run_times": {"this_property": ["The learned potential PET-OMat, first guess at the structure, which DFT may not use (14 atoms): 13 s on 4 vCPUs (AMD EPYC).", "The learned potential PET-OMat, screening and relaxations of candidate slabs, 3 runs (at most 112 atoms): from 65 s (1 face) to 7.2 min (12 faces) on 16 vCPUs, summing to 9.6 min.", "r²SCAN+rVV10 relaxation in a fixed cell, 3 runs (cell with vacuum, 5 steps): from 67 s (28 atoms, 40 k-points) to 8.1 min (70 atoms, 12 k-points) on 16 vCPUs (Intel Xeon), summing to 11 min.", "r²SCAN+rVV10 single point, 6 runs: from 41 s (14 atoms, 504 k-points) to 4.4 min (70 atoms, 20 k-points, cell with vacuum) on 16 vCPUs (Intel Xeon), summing to 10 min.", "r²SCAN+rVV10 single point with band energies (70 atoms, 20 k-points, bands at 14 k-points, cell with vacuum): 5.9 min on 16 vCPUs (Intel Xeon).", "Together these used 9.8 vCPU-hours.", "These runs were for 3 cuts of its faces together."]}}